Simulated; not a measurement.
{"formula": "SiO2", "space_group": "P-1", "property": "band gap", "method": {"name": "HSE06, without phonons or spin–orbit coupling, but for the values that name the coupling", "program": "dft"}, "notes": ["Coordinates of k are in the reciprocal axes of the conventional cell."], "caution": "The crystal's structure or ground state is in some doubt; see the notes after the results.", "structure": {"cell": {"a": 7.376, "b": 11.418, "c": 11.572, "alpha": 104.87, "beta": 94.34, "gamma": 96.11}, "sites": [["Si", "2i", 0.0429, 0.2385, 0.0688], ["Si", "2i", 0.0793, 0.5355, 0.7413], ["Si", "2i", 0.2206, 0.4109, 0.9296], ["Si", "2i", 0.3007, 0.5585, 0.377], ["Si", "2i", 0.3331, 0.8654, 0.0569], ["Si", "2i", 0.3776, 0.6364, 0.1415], ["Si", "2i", 0.4065, 0.1435, 0.1447], ["Si", "2i", 0.4338, 0.6403, 0.6412], ["O", "2i", 0.0202, 0.6582, 0.8247], ["O", "2i", 0.0807, 0.5253, 0.367], ["O", "2i", 0.1051, 0.4373, 0.8176], ["O", "2i", 0.1145, 0.297, 0.9651], ["O", "2i", 0.1317, 0.8631, 0.9896], ["O", "2i", 0.2016, 0.1761, 0.1239], ["O", "2i", 0.2419, 0.5303, 0.0435], ["O", "2i", 0.2685, 0.5681, 0.6892], ["O", "2i", 0.3265, 0.7689, 0.1369], ["O", "2i", 0.3573, 0.624, 0.275], ["O", "2i", 0.3717, 0.6497, 0.5076], ["O", "2i", 0.3911, 0.4332, 0.3598], ["O", "2i", 0.3989, 0.0012, 0.142], ["O", "2i", 0.4167, 0.3772, 0.8908], ["O", "2i", 0.4772, 0.8272, 0.9597], ["O", "2i", 0.4922, 0.7766, 0.7267]], "relaxed_in": "r²SCAN", "starting_structure": "a calculated one from the Materials Project"}, "values": {"band_gap_eV": 7.63, "gap_type": "indirect", "valence_top_at": "zone-boundary point k = (0, 0, 0.5)", "conduction_bottom_at": "Γ", "least_direct_gap_eV": 7.66, "least_direct_gap_at": "Γ", "band_gap_with_spin_orbit_eV": 7.63}, "measured": ["Measured on SiO2 (phase not stated): band gap 9.0 eV (indirect).", "Measured on SiO2 (quartz, P3121): band gap 9.0 eV (approximate).", "Measured on SiO2 (P42/mnm): optical gap 8.75 eV (single crystal, 290 K, optical absorption threshold)."], "ground_state": {"method": "r²SCAN", "program": "dft", "energy_above_hull_meV_per_atom": 19, "band_gap_eV": 6.58, "magnetic_order": "none"}, "notes_on_the_results": {"notes": ["At their nearest, the two edges' k-points lie 0.28 Å⁻¹ apart.", "Spin–orbit coupling doesn't change the gap in r²SCAN on this structure, and so is taken not to change HSE06's.", "The remaining notes are on the crystal's structure and ground state.", "The crystal lies 19 meV per atom above another structure of this formula, a measured one (COD 9005017) in space group P3_221."], "on_the_method": {"known_error": "In our tests on 19 crystals other than halides to which it gave over 6 eV, HSE06 missed the measured gap, mostly an edge of absorption, by 0.65 eV on average, and was usually too narrow."}}, "run_times": {"this_property": ["HSE06 single point with band energies (48 atoms, 6 k-points, bands at 6 k-points): 54 s on 32 vCPUs (AMD EPYC).", "r²SCAN+SOC single point with band energies (48 atoms, 12 k-points, with a search for the band edges over many further k-points): 53 s on 16 vCPUs (AMD EPYC).", "Together these used 43 vCPU-minutes.", "Of these, the runs added for a study of the band edges with spin–orbit coupling (methods run: r²SCAN+SOC) used 14 vCPU-minutes.", "A calculation may also rest on runs that weren't added for it."]}}